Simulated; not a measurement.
{"material": "Ge₀.₉₆₈₇₅Sn₀.₀₃₁₂₅/GaAs on GaAs(110)", "family": "junctions between semiconductors of different families", "design": {"substrate": "GaAs", "face": "110", "first": "Ge0.96875Sn0.03125", "second": "GaAs"}, "junction": "Ge₀.₉₆₈₇₅Sn₀.₀₃₁₂₅/GaAs on GaAs(110)", "substrate": "GaAs", "face": "110", "method": "VASP. Each layer is strained to the substrate's lattice and relaxed in r²SCAN+rVV10. Its band edges are HSE06's, plus the shift that spin–orbit coupling gives the valence edge in r²SCAN. A superlattice of the two, relaxed in r²SCAN, lines them up. An alloy's conduction edge is the centre of its lowest unfolded valley. Its valence edge comes from the centre of its cell's three top levels, split again by the standard three-band formula, with its parents' calculated splitting under this strain and the cell's own strength of spin–orbit coupling.", "check_against_measurements": {"summary": "Against 14 measured junctions between families, the barrier for holes missed by 0.38 eV on average and by up to 0.75. Ten have germanium or its tin alloy as one side, six of them from one laboratory, and all ten steps came out too large in size. Only two join a III–V to a II–VI, and both came out about 0.2 eV too small. The other two, with silicon and copper chloride, came out 0.6 eV too small, and silicon-rich layers were left out of these rules after that was seen. Ten were measured on (001), where the offset depends on the interface's make-up, and all were calculated on (110). Barriers for electrons missed by 0.34 on average, their changes were no better than predicting none, and the gaps weren't scored.", "properties": {"barrier for holes": {"bar": "missed, with values 0.38 eV off on average against a bar of 0.34, though its error in a change is 0.17 where predicting no change has 0.49", "least_change_taken_as_resolved": "0.65 eV"}}, "failed": {"barrier for electrons": "an error in a change of 0.34 eV, against a bar of 0.17 and 0.33 for predicting no change"}}, "limits": "The atoms are at rest and the interfaces abrupt. Each layer is taken as coherent and uniform, whether or not it could be grown so. This method's gaps are mostly too small, by up to about 0.3 eV in cubic III–V compounds, 0.5 in cubic II–VI ones and 0.9 in ZnO, so it can close a narrow gap that is really open. Real interfaces between families mix and dope each other, which is left out. Against the centre of the top levels in cells of 256 atoms, in r²SCAN without spin–orbit coupling, an alloy's valence edge was mostly within 0.04 eV, but up to 0.12 too low in alloys of very unlike anions, whose highest, partly localised level lay up to 0.18 above it. The small cell also mixes the valleys, so the conduction edge can lie 0.3 eV above the cell's lowest level, and is then uncertain by about 0.1.", "definition": "A barrier is the step in energy that a carrier meets in passing from the first layer into the second, as the mean of the superlattice's two interfaces. For electrons it is the second layer's conduction edge less the first's, and for holes the first layer's valence edge less the second's.", "barriers_eV": {"HSE06": {"electrons": 0.074, "holes": 0.663}, "HSE06 with spin–orbit coupling": {"electrons": 0.074, "holes": 0.652}}, "alignment_as_calculated": "of type I, with both carriers in the first layer, though its smaller barrier is near enough to zero for the method's error to change the type", "first_layer": {"material": "Ge0.96875Sn0.03125", "cell": "one special quasirandom structure of 32 atoms", "unstrained_a_by_Vegards_law_A": 5.678, "mean_strain_in_plane_percent": -0.48, "strain_along_growth_axis_percent": 0.33, "mean_tensile_stress_in_plane_GPa": -0.9, "mean_bond_lengths_A": {"Ge–Ge": 2.446, "Ge–Sn": 2.568}, "band_gap_eV": {"HSE06": 0.676, "HSE06 with spin–orbit coupling": 0.579}, "HSE06_valleys_above_conduction_edge_eV": {"L": [0.09, 0.09, 0.0, 0.0], "Γ": [0.05], "Δ": [0.32, 0.32, 0.27], "X": [0.48, 0.48, 0.4]}, "splitting_of_top_two_valence_bands_from_its_parents_under_this_strain_eV": 0.04, "small_cells_own_highest_level_above_the_valence_edge_eV": 0.0, "structure_before_relaxing": {"cell_A": [[7.992, 0.0, 0.0], [0.0, 11.302, 0.0], [0.0, 0.0, 8.053]], "symbols": ["Ge", "Ge", "Ge", "Ge", "Ge", "Ge", "Ge", "Ge", "Ge", "Ge", "Ge", "Ge", "Ge", "Ge", "Ge", "Ge", "Ge", "Ge", "Ge", "Ge", "Ge", "Ge", "Ge", "Ge", "Ge", "Ge", "Ge", "Ge", "Ge", "Sn", "Ge", "Ge"], "positions_A": [[0.0, 0.0, 1.007], [0.0, 1.413, 3.02], [1.998, 2.826, 3.02], [1.998, 4.238, 1.007], [0.0, 0.0, 5.033], [0.0, 1.413, 7.046], [1.998, 2.826, 7.046], [1.998, 4.238, 5.033], [0.0, 5.651, 1.007], [0.0, 7.064, 3.02], [1.998, 8.476, 3.02], [1.998, 9.889, 1.007], [0.0, 5.651, 5.033], [0.0, 7.064, 7.046], [1.998, 8.476, 7.046], [1.998, 9.889, 5.033], [3.996, 0.0, 1.007], [3.996, 1.413, 3.02], [5.994, 2.826, 3.02], [5.994, 4.238, 1.007], [3.996, 0.0, 5.033], [3.996, 1.413, 7.046], [5.994, 2.826, 7.046], [5.994, 4.238, 5.033], [3.996, 5.651, 1.007], [3.996, 7.064, 3.02], [5.994, 8.476, 3.02], [5.994, 9.889, 1.007], [3.996, 5.651, 5.033], [3.996, 7.064, 7.046], [5.994, 8.476, 7.046], [5.994, 9.889, 5.033]]}, "structure_after_relaxing": {"cell_A": [[7.992, 0.0, 0.0], [0.0, 11.302, 0.0], [0.0, 0.0, 8.057]], "symbols": ["Ge", "Ge", "Ge", "Ge", "Ge", "Ge", "Ge", "Ge", "Ge", "Ge", "Ge", "Ge", "Ge", "Ge", "Ge", "Ge", "Ge", "Ge", "Ge", "Ge", "Ge", "Ge", "Ge", "Ge", "Ge", "Ge", "Ge", "Ge", "Ge", "Sn", "Ge", "Ge"], "positions_A": [[-0.0, 0.027, 1.023], [0.0, 1.409, 3.021], [1.981, 2.805, 3.021], [1.982, 4.212, 1.023], [0.0, 0.026, 5.019], [0.0, 1.411, 7.049], [1.998, 2.828, 7.049], [1.982, 4.212, 5.019], [0.0, 5.657, 1.008], [-0.0, 7.061, 3.021], [1.997, 8.477, 3.021], [1.982, 9.91, 1.022], [-0.0, 5.657, 5.035], [-0.0, 7.07, 7.049], [1.914, 8.557, 7.049], [1.982, 9.91, 5.02], [3.996, 0.004, 1.007], [3.996, 1.409, 3.021], [6.011, 2.805, 3.021], [6.01, 4.212, 1.023], [3.996, 0.004, 5.035], [3.996, 1.41, 7.049], [5.994, 2.828, 7.049], [6.01, 4.212, 5.019], [3.996, 5.577, 1.093], [3.996, 7.053, 3.021], [5.995, 8.477, 3.021], [6.01, 9.91, 1.022], [3.996, 5.577, 4.949], [3.996, 7.058, 7.049], [6.078, 8.557, 7.049], [6.01, 9.91, 5.02]]}}, "second_layer": {"material": "GaAs", "cell": "four atoms", "unstrained_a_by_Vegards_law_A": 5.651, "mean_strain_in_plane_percent": 0.0, "strain_along_growth_axis_percent": -0.0, "mean_tensile_stress_in_plane_GPa": -0.0, "mean_bond_lengths_A": {"Ga–As": 2.447}, "band_gap_eV": {"HSE06": 1.412, "HSE06 with spin–orbit coupling": 1.304}, "HSE06_valleys_above_conduction_edge_eV": {"Γ": [-0.0], "L": [0.35, 0.35, 0.35, 0.35], "Δ": [0.62, 0.62, 0.62], "X": [0.65, 0.65, 0.65]}, "r2SCAN_splitting_of_top_two_valence_bands_eV": 0.0, "structure_before_relaxing": {"cell_A": [[3.996, 0.0, 0.0], [0.0, 5.651, 0.0], [0.0, 0.0, 3.996]], "symbols": ["Ga", "As", "Ga", "As"], "positions_A": [[0.0, 0.0, 0.999], [0.0, 1.413, 2.997], [1.998, 2.826, 2.997], [1.998, 4.238, 0.999]]}, "structure_after_relaxing": {"cell_A": [[3.996, 0.0, 0.0], [0.0, 5.651, 0.0], [0.0, 0.0, 3.996]], "symbols": ["Ga", "As", "Ga", "As"], "positions_A": [[0.0, 0.0, 0.999], [0.0, 1.413, 2.997], [1.998, 2.826, 2.997], [1.998, 4.238, 0.999]]}}, "superlattice_before_relaxing": {"cell_A": [[7.992, 0.0, 0.0], [0.0, 11.302, 0.0], [0.0, 0.0, 32.096]], "symbols": ["Ge", "Ge", "Ge", "Ge", "Ge", "Ge", "Ge", "Ge", "Ge", "Ge", "Ge", "Ge", "Ge", "Ge", "Ge", "Ge", "Ge", "Ge", "Ge", "Ge", "Ge", "Ge", "Ge", "Ge", "Ge", "Ge", "Ge", "Ge", "Ge", "Sn", "Ge", "Ge", "Ge", "Ge", "Ge", "Ge", "Ge", "Ge", "Ge", "Ge", "Ge", "Ge", "Ge", "Ge", "Ge", "Ge", "Ge", "Ge", "Ge", "Ge", "Ge", "Ge", "Ge", "Ge", "Ge", "Ge", "Ge", "Ge", "Ge", "Ge", "Ge", "Sn", "Ge", "Ge", "Ga", "As", "Ga", "As", "Ga", "As", "Ga", "As", "Ga", "As", "Ga", "As", "Ga", "As", "Ga", "As", "Ga", "As", "Ga", "As", "Ga", "As", "Ga", "As", "Ga", "As", "Ga", "As", "Ga", "As", "Ga", "As", "Ga", "As", "Ga", "As", "Ga", "As", "Ga", "As", "Ga", "As", "Ga", "As", "Ga", "As", "Ga", "As", "Ga", "As", "Ga", "As", "Ga", "As", "Ga", "As", "Ga", "As", "Ga", "As", "Ga", "As", "Ga", "As"], "positions_A": [[-0.0, 0.027, 1.023], [-0.0, 1.409, 3.021], [1.981, 2.805, 3.021], [1.982, 4.212, 1.023], [-0.0, 0.026, 5.019], [-0.0, 1.411, 7.049], [1.998, 2.828, 7.049], [1.982, 4.212, 5.019], [-0.0, 5.657, 1.008], [-0.0, 7.061, 3.021], [1.997, 8.477, 3.021], [1.982, 9.91, 1.022], [-0.0, 5.657, 5.035], [-0.0, 7.07, 7.049], [1.914, 8.557, 7.049], [1.982, 9.91, 5.02], [3.996, 0.004, 1.007], [3.996, 1.409, 3.021], [6.011, 2.805, 3.021], [6.01, 4.212, 1.023], [3.996, 0.004, 5.035], [3.996, 1.41, 7.049], [5.994, 2.828, 7.049], [6.01, 4.212, 5.019], [3.996, 5.577, 1.093], [3.996, 7.053, 3.021], [5.995, 8.477, 3.021], [6.01, 9.91, 1.022], [3.996, 5.577, 4.949], [3.996, 7.058, 7.049], [6.078, 8.557, 7.049], [6.01, 9.91, 5.02], [-0.0, 0.027, 9.08], [-0.0, 1.409, 11.078], [1.981, 2.805, 11.078], [1.982, 4.212, 9.08], [-0.0, 0.026, 13.076], [-0.0, 1.411, 15.106], [1.998, 2.828, 15.106], [1.982, 4.212, 13.076], [-0.0, 5.657, 9.064], [-0.0, 7.061, 11.078], [1.997, 8.477, 11.078], [1.982, 9.91, 9.079], [-0.0, 5.657, 13.091], [-0.0, 7.07, 15.106], [1.914, 8.557, 15.106], [1.982, 9.91, 13.077], [3.996, 0.004, 9.064], [3.996, 1.409, 11.078], [6.011, 2.805, 11.078], [6.01, 4.212, 9.08], [3.996, 0.004, 13.092], [3.996, 1.41, 15.106], [5.994, 2.828, 15.106], [6.01, 4.212, 13.076], [3.996, 5.577, 9.15], [3.996, 7.053, 11.078], [5.995, 8.477, 11.078], [6.01, 9.91, 9.079], [3.996, 5.577, 13.006], [3.996, 7.058, 15.106], [6.078, 8.557, 15.106], [6.01, 9.91, 13.077], [0.0, 0.0, 17.112], [0.0, 1.413, 19.11], [1.998, 2.826, 19.11], [1.998, 4.238, 17.112], [0.0, 0.0, 21.108], [0.0, 1.413, 23.106], [1.998, 2.826, 23.106], [1.998, 4.238, 21.108], [0.0, 0.0, 25.104], [0.0, 1.413, 27.102], [1.998, 2.826, 27.102], [1.998, 4.238, 25.104], [0.0, 0.0, 29.1], [0.0, 1.413, 31.098], [1.998, 2.826, 31.098], [1.998, 4.238, 29.1], [0.0, 5.651, 17.112], [0.0, 7.064, 19.11], [1.998, 8.476, 19.11], [1.998, 9.889, 17.112], [0.0, 5.651, 21.108], [0.0, 7.064, 23.106], [1.998, 8.476, 23.106], [1.998, 9.889, 21.108], [0.0, 5.651, 25.104], [0.0, 7.064, 27.102], [1.998, 8.476, 27.102], [1.998, 9.889, 25.104], [0.0, 5.651, 29.1], [0.0, 7.064, 31.098], [1.998, 8.476, 31.098], [1.998, 9.889, 29.1], [3.996, 0.0, 17.112], [3.996, 1.413, 19.11], [5.994, 2.826, 19.11], [5.994, 4.238, 17.112], [3.996, 0.0, 21.108], [3.996, 1.413, 23.106], [5.994, 2.826, 23.106], [5.994, 4.238, 21.108], [3.996, 0.0, 25.104], [3.996, 1.413, 27.102], [5.994, 2.826, 27.102], [5.994, 4.238, 25.104], [3.996, 0.0, 29.1], [3.996, 1.413, 31.098], [5.994, 2.826, 31.098], [5.994, 4.238, 29.1], [3.996, 5.651, 17.112], [3.996, 7.064, 19.11], [5.994, 8.476, 19.11], [5.994, 9.889, 17.112], [3.996, 5.651, 21.108], [3.996, 7.064, 23.106], [5.994, 8.476, 23.106], [5.994, 9.889, 21.108], [3.996, 5.651, 25.104], [3.996, 7.064, 27.102], [5.994, 8.476, 27.102], [5.994, 9.889, 25.104], [3.996, 5.651, 29.1], [3.996, 7.064, 31.098], [5.994, 8.476, 31.098], [5.994, 9.889, 29.1]]}, "superlattice_after_relaxing": {"cell_A": [[7.992, 0.0, 0.0], [0.0, 11.302, 0.0], [0.0, 0.0, 32.096]], "symbols": ["Ge", "Ge", "Ge", "Ge", "Ge", "Ge", "Ge", "Ge", "Ge", "Ge", "Ge", "Ge", "Ge", "Ge", "Ge", "Ge", "Ge", "Ge", "Ge", "Ge", "Ge", "Ge", "Ge", "Ge", "Ge", "Ge", "Ge", "Ge", "Ge", "Sn", "Ge", "Ge", "Ge", "Ge", "Ge", "Ge", "Ge", "Ge", "Ge", "Ge", "Ge", "Ge", "Ge", "Ge", "Ge", "Ge", "Ge", "Ge", "Ge", "Ge", "Ge", "Ge", "Ge", "Ge", "Ge", "Ge", "Ge", "Ge", "Ge", "Ge", "Ge", "Sn", "Ge", "Ge", "Ga", "As", "Ga", "As", "Ga", "As", "Ga", "As", "Ga", "As", "Ga", "As", "Ga", "As", "Ga", "As", "Ga", "As", "Ga", "As", "Ga", "As", "Ga", "As", "Ga", "As", "Ga", "As", "Ga", "As", "Ga", "As", "Ga", "As", "Ga", "As", "Ga", "As", "Ga", "As", "Ga", "As", "Ga", "As", "Ga", "As", "Ga", "As", "Ga", "As", "Ga", "As", "Ga", "As", "Ga", "As", "Ga", "As", "Ga", "As", "Ga", "As", "Ga", "As"], "positions_A": [[-0.0, 0.006, 1.037], [-0.0, 1.493, 2.979], [1.987, 2.901, 3.007], [1.998, 4.269, 0.983], [-0.0, 0.116, 4.995], [0.0, 1.493, 7.031], [1.999, 2.908, 7.048], [1.98, 4.285, 5.015], [-0.0, 5.678, 1.05], [-0.0, 7.151, 3.017], [1.997, 8.566, 3.033], [2.001, 9.905, 0.988], [-0.0, 5.733, 5.021], [-0.0, 7.148, 7.034], [1.914, 8.635, 7.046], [1.98, 9.995, 5.025], [3.996, 0.019, 1.055], [3.996, 1.5, 3.014], [6.005, 2.901, 3.007], [5.993, 4.269, 0.983], [3.996, 0.086, 5.025], [3.996, 1.489, 7.039], [5.993, 2.908, 7.048], [6.012, 4.285, 5.015], [3.996, 5.682, 1.018], [3.996, 7.151, 2.971], [5.995, 8.566, 3.033], [5.991, 9.906, 0.988], [3.996, 5.647, 4.893], [3.996, 7.131, 7.006], [6.078, 8.635, 7.046], [6.012, 9.995, 5.025], [0.0, 0.104, 9.059], [0.0, 1.488, 11.055], [1.981, 2.886, 11.076], [1.982, 4.293, 9.076], [0.0, 0.116, 13.055], [0.0, 1.44, 15.117], [1.998, 2.852, 15.06], [1.98, 4.304, 13.072], [-0.0, 5.737, 9.048], [0.0, 7.14, 11.058], [1.996, 8.555, 11.077], [1.983, 9.986, 9.077], [0.0, 5.752, 13.074], [0.0, 7.101, 15.123], [1.917, 8.581, 15.065], [1.981, 9.998, 13.074], [3.996, 0.082, 9.05], [3.996, 1.489, 11.059], [6.011, 2.886, 11.076], [6.01, 4.293, 9.076], [3.996, 0.091, 13.071], [3.996, 1.44, 15.113], [5.994, 2.852, 15.06], [6.011, 4.304, 13.073], [3.996, 5.659, 9.121], [3.996, 7.132, 11.056], [5.996, 8.555, 11.077], [6.009, 9.986, 9.077], [3.996, 5.667, 12.991], [3.996, 7.077, 15.144], [6.075, 8.581, 15.065], [6.011, 9.998, 13.074], [0.0, 0.017, 17.099], [0.0, 1.326, 19.158], [1.991, 2.727, 19.133], [1.978, 4.163, 17.145], [0.0, -0.088, 21.137], [-0.0, 1.337, 23.124], [1.997, 2.751, 23.109], [2.0, 4.168, 21.114], [-0.0, -0.074, 25.119], [-0.0, 1.336, 27.119], [1.997, 2.747, 27.101], [1.998, 4.162, 25.106], [-0.0, -0.089, 29.111], [-0.0, 1.366, 31.09], [1.998, 2.8, 31.136], [1.998, 4.151, 29.096], [0.0, 5.629, 17.076], [0.0, 6.978, 19.12], [1.996, 8.39, 19.108], [1.981, 9.878, 17.141], [0.0, 5.578, 21.123], [0.0, 6.99, 23.121], [1.998, 8.402, 23.111], [2.0, 9.807, 21.108], [-0.0, 5.576, 25.117], [-0.0, 6.987, 27.119], [1.998, 8.401, 27.102], [1.997, 9.815, 25.106], [-0.0, 5.56, 29.112], [-0.0, 7.02, 31.091], [2.001, 8.448, 31.135], [1.998, 9.805, 29.098], [3.996, -0.01, 17.073], [3.996, 1.327, 19.127], [6.001, 2.727, 19.133], [6.014, 4.163, 17.145], [3.996, -0.08, 21.123], [3.996, 1.338, 23.117], [5.995, 2.751, 23.109], [5.992, 4.168, 21.114], [3.996, -0.074, 25.115], [3.996, 1.335, 27.118], [5.994, 2.747, 27.101], [5.994, 4.162, 25.106], [3.996, -0.088, 29.113], [3.996, 1.367, 31.097], [5.994, 2.8, 31.136], [5.993, 4.151, 29.096], [3.996, 5.546, 17.199], [3.996, 6.979, 19.167], [5.996, 8.39, 19.108], [6.01, 9.878, 17.141], [3.996, 5.581, 21.156], [3.996, 6.993, 23.143], [5.994, 8.402, 23.111], [5.992, 9.807, 21.108], [3.996, 5.574, 25.125], [3.996, 6.988, 27.118], [5.994, 8.401, 27.102], [5.994, 9.815, 25.106], [3.996, 5.561, 29.104], [3.996, 7.019, 31.071], [5.99, 8.449, 31.135], [5.994, 9.805, 29.098]]}, "run_times": ["r²SCAN+rVV10 relaxation of a strained layer in VASP, 2 runs (4 to 32 atoms): 31 to 2,249 s each on 16 vCPUs (AMD EPYC).", "r²SCAN and HSE06 levels of a strained layer in VASP, 2 runs (4 to 32 atoms): 118 to 3,306 s each on 16 vCPUs (AMD EPYC).", "r²SCAN levels of a strained layer, without and with spin–orbit coupling, in VASP, 2 runs (4 to 32 atoms): 30 to 1,308 s each on 16 vCPUs (AMD EPYC).", "r²SCAN relaxation of the superlattice in VASP (128 atoms): 1,127 s on 60 vCPUs (Intel Xeon)."]}